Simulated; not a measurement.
{"formula": "DyCuS2", "space_group": "Pnma", "property": "lattice thermal conductivity", "of": {"temperature_K": 600}, "method": {"name": "the phonons' Boltzmann equation with three-phonon, four-phonon and isotope scattering, and wave-like tunnelling between branches, on forces from r²SCAN", "program": "Our DFT code, phono3py 4.13 and FourPhonon 1.3, with our own scripts for the force constants", "known_error": "In our tests near 300 K, some in PBEsol, crystals that were too anharmonic for this method or had imaginary modes came out at 0.3 to 4 times the measured value."}, "notes": ["An element's sites are numbered in the order in which the structure lists them.", "Wavevectors q are in the reciprocal axes of the conventional cell.", "Our tests of these vibrations against measurement had no crystal with a partly filled 4f shell in the core.", "The remaining notes are on the crystal's structure and ground state.", "Dy is calculated as trivalent, with its 4f electrons held in the core, so their moment and levels are left out. Its PAW file is pslibrary's, regenerated with an added f projector that was set by agreement with VASP.", "r²SCAN puts Cu's and Ag's filled d levels too high, so such a compound's gap is typically 0.6 to 1.1 eV too narrow, and can close."], "caution": "Some of these results are doubtful; see the notes after them.", "values": {"conductivity_W_per_m_K": null}, "structure": {"cell": {"a": 13.418, "b": 3.94, "c": 6.237}, "sites": [["Dy", "4c", 0.1341, 0.25, 0.0013], ["Cu", "4c", 0.4567, 0.25, 0.1241], ["S", "4c", 0.2973, 0.25, 0.2564], ["S", "4c", 0.4608, 0.25, 0.7466]], "relaxed_in": "r²SCAN", "starting_structure": "a calculated one from the Materials Project"}, "ground_state": {"method": "r²SCAN", "program": "our DFT code", "energy_above_hull_meV_per_atom": 0, "magnetic_order_without_4f_moments": "none"}, "notes_on_the_results": {"notes": ["The conductivity isn't settled, since in displacements as large as thermal motion's at 600 K the cubic forces are 30.7% of the harmonic ones, and we trust force constants of the lattice at rest only up to 30%. The fitted force constants give no imaginary phonon.", "Its phonons' widths are on average 13.0% of their frequencies, where we trust this perturbation theory only up to 8%. Without four-phonon scattering, whose calculated rates are unsure once they are so high, the mean width would be 6.4%. The solution itself came to 0.98 W/(m K), as a mean over directions. That and the figures below may be far off, and count as no values. In our tests, crystals that were too anharmonic mostly came out at 0.4 to 0.9 times their measured conductivities, but CuI at 4 times. The force constants were fitted to the forces in 86 randomly displaced supercells, with Born charges found by perturbation theory in our DFT code with r²SCAN.", "By direction, the solution came to 0.95 W/(m K) along a, 1.15 along b and 0.85 along c.", "The heat capacity is 1.97 MJ/(m³ K). In displacements as large as classical thermal motion's, the cubic forces are 31% of the harmonic ones. The strongest bonds set that figure, which says little of a loosely held atom. Over all the modes, most of which carry little heat, the phonons' widths are on average 13.0% of their frequencies, and would be 6.4% without four-phonon scattering. Four-phonon collisions make 27% of the scattering of those that carry the heat.", "Half of the heat is carried by phonons below 37 cm⁻¹, and nine tenths below 85, in a spectrum that reaches 368 and whose widest gap runs from 150 to 194. Half is carried by free paths of over 16 nm, in modes that hold 0.48% of the heat capacity. Half is carried by phonons that are faster than 2.1 km/s, and half by those that live longer than 6.1 ps. These medians follow whichever modes still carry the heat, so more scattering can raise them.", "By frequency, in steps of 20 cm⁻¹ from zero, the shares of the heat are 14, 44, 24, 7, 1, 2, 2 and 0%, with 5% above 160. By branch, counted from the lowest at each wavevector, the first 6 carry 21, 27, 20, 11, 7 and 2%, and the other 42 together 13%.", "These are the 8 modes with the largest shares of the heat on this mesh of 585 wavevectors, each with its number of equivalent wavevectors, its frequency, speed and lifetime, and their joint share: branch 3 at q = (1/5, 0, 0), ×2, 22 cm⁻¹, 4.3 km/s, 26 ps, 4.1%; branch 1 at q = (1/5, 0, 0), ×2, 10 cm⁻¹, 2.0 km/s, 120 ps, 3.9%; branch 4 at q = (1/5, 0, 1/9), ×4, 37 cm⁻¹, 4.4 km/s, 9.4 ps, 3.3%; branch 3 at q = (0, 0, 1/9), ×2, 28 cm⁻¹, 4.7 km/s, 13 ps, 3.1%; branch 2 at q = (0, 1/13, 0), ×2, 13 cm⁻¹, 2.1 km/s, 49 ps, 2.8%; branch 2 at q = (1/5, 1/13, 0), ×4, 20 cm⁻¹, 2.4 km/s, 23 ps, 2.6%; branch 2 at q = (1/5, 0, 1/9), ×4, 18 cm⁻¹, 2.2 km/s, 27 ps, 2.4%; branch 3 at q = (0, 1/13, 0), ×2, 31 cm⁻¹, 4.5 km/s, 8.1 ps, 2.1%. The modes nearest Γ also stand for the longer waves that the mesh misses, so their shares, and those of the lowest frequencies, depend on the mesh. The four-phonon rates are sampled at random, so the lifetime and share of a mode that is scattered mostly that way can be far off.", "It would be 43% higher without four-phonon scattering, the same with one isotope of each element, and the same by relaxation times, which treat every collision as resisting the flow. Tunnelling between modes gives 24% of it, or 0.24 W/(m K), which is left out of the shares of the heat above. Our own correction for the longest sound waves, which phono3py's mesh samples poorly, gives 11% of the conductivity. In grains of 100 nm, whose walls scatter every phonon, it is 0.82 W/(m K), or 84% as much. That includes 0.24 W/(m K) of tunnelling, which was calculated again with the walls' scattering added to the modes' widths. Of the heat in those grains, tunnelling aside, half is carried below 41 cm⁻¹ and nine tenths below 114, and the lowest three branches carry 62%. With tunnelling, the conductivity within such a grain is 0.72 W/(m K) along a, 1.02 along b and 0.72 along c. Tunnelling isn't calculated again for the mean values without four-phonon scattering and with one isotope of each element, but is held at 0.24 W/(m K).", "By the fitted force constants, the lowest optical mode at Γ is 34 cm⁻¹, moving the atoms mostly along b, with 54% of its kinetic energy on Dy, 28% on Cu and 18% on S; and the lowest mode of the waves that double the cell, at q = (1/2, 0, 0), is 23 cm⁻¹, moving the atoms mostly along b, with 56% of its kinetic energy on Dy, 24% on Cu and 20% on S (10% on S2). Under 40 cm⁻¹ the fit can be off by tens of cm⁻¹, and can hide a weak instability. A mode can be low because its atoms are heavy, so these shares needn't show which atom is held most loosely.", "At 600 K its phonons are strongly damped. Heat then also shifts their frequencies, which is left out, and can change the value by a third or more. The 4f levels of Dy, which scatter phonons and hold heat in a real crystal, are left out.", "A separate calculation of its harmonic spectrum, by frozen waves, found no imaginary mode at its own wavevectors.", "The remaining notes are on the crystal's structure and ground state.", "The crystal's relaxation began in space group P2_12_12_1 with 16 atoms in the primitive cell, and ended within 0.03 Å of the higher symmetry of space group Pnma."]}, "run_times": {"this_property": ["Drawing of randomly displaced supercells: 2 s on 4 vCPUs (AMD EPYC).", "Our DFT code, r²SCAN single point, 90 runs: from 12 s (48 atoms, 10 k-points) to 94 s (80 atoms, 2×2×2 k-mesh) on 16 vCPUs, summing to 40 min.", "Our DFT code, r²SCAN DFPT permittivity and Born charges with their ground state (16 atoms, 48 k-points, 384-point k-mesh for the field's response in a reduced basis): 4.0 min on 16 vCPUs (AMD EPYC).", "phono3py and FourPhonon, phonon Boltzmann transport with three-phonon scattering and randomly sampled four-phonon processes, after a fit of force constants to given forces (16 atoms, 585 three-phonon q-points): 5.0 min on 16 vCPUs (Intel Xeon).", "Together these used 13 vCPU-hours."]}}